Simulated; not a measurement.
{"formula": "VCrP4", "space_group": "Cm", "property": "Bader charges", "method": {"name": "r²SCAN, with Bader's analysis of the density", "program": "our DFT code", "known_error": "In our tests on over 100 crystals, our DFT code's and VASP's mean charges of an element differed by 0.01 e in the median, and by about 0.3 e at most, in perchlorates, where our DFT code's match a calculation with all the electrons."}, "notes": ["Sites are numbered by element in the order of the structure's list, and are given only where an element's atoms differ by 0.05 e or more.", "A Bader charge is not an oxidation state: in a salt it's usually smaller, and in an alloy it also counts how the atoms share the space.", "Our own script averages the atoms' charges, and gives any maximum of the density on a bond between two like atoms of a non-metal or metalloid to those atoms.", "Electrons between the atoms, as in an electride, count as an atom's unless the density has a maximum there.", "The remaining notes are on the crystal's structure and ground state.", "r²SCAN puts the magnetic metals Cr, Fe and Co too low in energy beside many of their compounds, so one that has been made can seem unstable, most of all where that element is among its competing phases.", "r²SCAN can give a metal moments that are too large, or that the real one lacks, and can choose the wrong order."], "caution": "The crystal's structure or ground state is in some doubt; see the notes after the results.", "structure": {"cell": {"a": 8.287, "b": 3.052, "c": 7.136, "beta": 119.19}, "sites": [["V", "2a", 0, 0, 0], ["Cr", "2a", 0.3153, 0, 0.4051], ["P", "2a", 0.0101, 0, 0.6665], ["P", "2a", 0.2976, 0, 0.7264], ["P", "2a", 0.5549, 0, 0.297], ["P", "2a", 0.7604, 0, 0.1084]], "relaxed_in": "r²SCAN", "starting_structure": "a calculated one from the Open Quantum Materials Database"}, "values": {"mean_charges_e": {"V": 1.2, "Cr": 0.91, "P": -0.53}, "charges_of_unlike_sites_e": {"P1": -0.37, "P2": -0.42, "P3": -0.63, "P4": -0.69}, "mean_basin_volumes_Å3": {"V": 8.6, "Cr": 8.9, "P": 15.3}}, "ground_state": {"method": "r²SCAN", "program": "our DFT code", "energy_above_hull_meV_per_atom": 53, "magnetic_order": "antiferromagnetic", "kind_of_order_is_decided_in_this_method": false}, "notes_on_the_results": {"notes": ["The remaining notes are on the crystal's structure and ground state.", "The magnetic order is undecided, since the lowest states are too close to rank with confidence.", "The ground state's bands, in r²SCAN, touch or overlap only slightly, and that functional can close a real gap."]}, "run_times": {"this_property": ["Our DFT code, r²SCAN single point with Bader charges (12 atoms, 648 k-points, spin-polarised): 54 s on 16 vCPUs (AMD EPYC)."]}}